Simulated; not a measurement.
{"formula": "CaCuZn11", "space_group": "C2/m", "property": "orbital make-up of the electronic states", "method": {"name": "r²SCAN, with Löwdin's projections of the states", "program": "our DFT code", "known_error": "In our tests on 61 crystals, our DFT code and VASP agreed within 0.05 eV on a centre and 1 point on a share nine times in ten, but another choice of orbitals often changes a share by 10 to 60% of itself, and typically moves a centre by 0.1 eV, or by 0.3 for an early metal's d and 0.7 for a metal's p."}, "notes": ["Our DFT code projects the states on free atoms' orbitals, made orthogonal by Löwdin's method, and our own script averages over energy, so counts and shares are approximate.", "A shell's centre is the mean energy of the middle 80% of its filled states, over all its element's atoms, and its marks are the means around their 10% and 90% points. Its count includes its share of the bonds, so a formally empty shell has one too.", "In our tests against measurement (in arXiv:1505.05245 and arXiv:2007.11150), r²SCAN put the d states of Zn and Cd 1.6 to 3.2 eV too high.", "Energies are from the Fermi level, and states are counted down to −12 eV, or −17 for Zn 3d. A shell may have gaps between its marks, so its centre is a mean and needn't be a level. Weight in a distant band can pull a mark far out, and the centre too.", "Densities of states are of both spins, and are converged to about 5%, except beside narrow peaks and in dips. Those at the Fermi level are averaged over about 0.1 eV, so beside a steep edge they take in its tail.", "The empty d shell of Ca is projected on for the shares, and not for the counts.", "The d shell of Ca is wide enough to take in part of the neighbours' states, so its weight at the Fermi level can be too high."], "caution": "Some of these results are doubtful; see the notes after them.", "values": {"filled_shells": {"Cu 3d": {"electrons_per_atom": 9.8, "centre_eV": -3.48, "lower_mark_eV": -4.4, "upper_mark_eV": -2.7}, "Zn 3d": {"electrons_per_atom": 10.0, "centre_eV": -7.69, "lower_mark_eV": -8.4, "upper_mark_eV": -7.1}}, "states_at_the_fermi_level_per_eV_per_atom": 0.33, "mean_states_per_eV_per_atom_in_ranges_from_the_fermi_level": {"−1.5 to 0 eV": 0.32, "−0.3 to 0 eV": 0.36, "0 to 0.3 eV": 0.26, "0 to 1.5 eV": 0.22}, "shares_at_the_fermi_level_percent": {"Ca 3d": 19, "Cu 3d": 2, "Zn 3d": 2, "the rest": 77}, "states_at_the_fermi_level_per_eV_per_atom_of_its_element": {"Ca 3d": 0.83, "Cu 3d": 0.098, "Zn 3d": 0.008}}, "structure": {"cell": {"a": 5.032, "b": 12.491, "c": 6.72, "beta": 111.91}, "sites": [["Ca", "2a", 0, 0, 0], ["Cu", "2d", 0, 0.5, 0.5], ["Zn", "2c", 0, 0, 0.5], ["Zn", "4e", 0.25, 0.25, 0], ["Zn", "8j", 0.108, 0.3904, 0.2234], ["Zn", "8j", 0.1875, 0.1749, 0.3568]], "relaxed_in": "r²SCAN", "starting_structure": "a calculated one from the Alexandria database"}, "ground_state": {"method": "r²SCAN", "program": "our DFT code", "energy_above_hull_meV_per_atom": 43, "magnetic_order": "none"}, "notes_on_the_results": {"notes": ["Within 1.5 eV of the Fermi level the density of states, per eV and atom and averaged over about 0.1 eV, is highest (0.36) at −0.05 eV. Within 1.5 eV of the Fermi level it is lowest (0.19) at +1.35 eV.", "The rest of the states lies in shells that aren't named, such as most elements' outer s, or in no orbital, as between the atoms. At the Fermi level it is so large that the named shells are a poor description. Most metals' empty p shells aren't projected on, so their neighbours' counts and shares take in part of that weight."]}, "run_times": {"this_property": ["Our DFT code, r²SCAN single point with density of states, 2 runs (13 atoms, 384 k-points, 2,475-point k-mesh for the density of states): 64 to 72 s each on 16 vCPUs (AMD EPYC).", "Of these, the runs added for the analysis of the shells (methods run: r²SCAN) used 17 vCPU-minutes.", "Of these, the runs added for the analysis of the Fermi level (methods run: r²SCAN) used 19 vCPU-minutes.", "A calculation may also rest on runs that weren't added for it."]}}